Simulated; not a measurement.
{"reaction": "HfCl4(NCMe) → HfCl4 + MeCN", "what": "Loss of NCMe from (acetonitrile)tetrachlorohafnium as a neutral molecule, in the gas", "ligands": {"NCMe": "acetonitrile"}, "about": "Each species is calculated as one uncharged molecule in vacuum, in its lowest form found, whatever its form in a real solid, liquid or vapour. Molecules are chosen to fill series, and some have never been made.", "series": ["Loss of NCMe from MCl4(NCMe) as a neutral molecule, in the gas", "Loss of L from HfCl4L as a neutral molecule, in the gas", "Loss of NCMe from Hf(NCMe)Z4 as a neutral molecule, in the gas"], "method": {"program": "Our DFT code, in Gaussian basis sets, with all electrons and scalar relativity (X2C).", "structures": "Shapes, conformers and spins were searched with the learned potential OrbMol-v2. The lowest few of each spin were then relaxed in PBE0-D3(BJ), which also gave the harmonic vibrations. That used x2c-TZVPPall on C and H, and the energies' basis on other atoms.", "energies": "Single points on those structures, each with a search for lower electronic states, in x2c-TZVPPall (quadruple zeta from K on) with added diffuse functions, and with no counterpoise correction. Open shells are unrestricted, and so is a singlet where that lowers it. Each species has the spin that is lowest in ωB97M-V, which is the main method. ωB97M(2) is a double hybrid.", "CCSD(T)": "On restricted Hartree–Fock orbitals, in x2c-TZVPPall, plus MP2's change on going to x2c-QZVPPall with added diffuse functions. Hf to Hg instead have cc-pwCVTZ-PP and cc-pwCVQZ-PP, with core potentials. The valence is correlated, with any shells just under it, and the rest is frozen. It isn't extrapolated to a complete basis.", "ωB97M-V in PySCF": "A repeat in a second code, PySCF, on the same structures, in def2-TZVPPD, which has core potentials beyond Kr and otherwise no relativity.", "thermal_terms": "An ideal gas at 1 bar, of rigid rotors with PBE0-D3(BJ)'s unscaled harmonic vibrations. The entropy of modes under about 100 cm⁻¹ is damped by Grimme's formula. Only one conformer counts, so entropies and free energies of floppy molecules are rough. All the methods share these terms, and the spin–orbit shift.", "charges_and_bond_orders": "Intrinsic charges and spin populations come from our DFT code's own form of intrinsic atomic orbitals, and bond orders are Wiberg–Mayer indices in similar orbitals.", "spin_orbit_coupling": "Its shift is that of self-consistent two-component PBE0, in a triple-zeta basis with spin–orbit core potentials on heavy atoms. A light degenerate radical has its first-order lowering instead, and a free F, Cl or Br atom has its hydride's shift plus that lowering (an atom's from our DFT code's built-in PBE atom)."}, "check_against_measurements": "This reaction counts as unchecked, as the check had too few cases like it. On 25 measured binding enthalpies of neutral ligands (mostly CO on transition metals, and amines and ethers on group 13), ωB97M-V is off by a mean of 13 kJ/mol (12%), and misses the marks that were set beforehand.", "check_of_the_search": "Of 139 random reactions that were searched again, with 2.5 times the effort and other random starts, 0 of 263 species and 2 of 32 saddles came out over 4 kJ/mol lower. The largest fall in a barrier was 41 kJ/mol (13%). The reaction enthalpies moved by a mean of 0.1 kJ/mol (0.04%). That leaves out 1 whose repeat hadn't ended.", "products_less_reactants": {"enthalpy_at_298_K_kJ_per_mol": {"ωB97M-V": 68.0, "PBE0-D3(BJ)": 66.7, "r²SCAN-D4": 66.7, "ωB97M(2)": 69.7, "CCSD(T)": 67.2, "ωB97M-V in PySCF": 71.1}, "agreement": "The 6 values agree on its sign. They span 4 kJ/mol, or 7% of ωB97M-V's.", "its_parts_kJ_per_mol": {"ωB97M-V electronic energy": 74.0, "spin–orbit shift": -0.3, "PBE0-D3(BJ) zero-point energy": -4.1, "heating to 298 K": -1.6}, "PBE0-D3(BJ)_entropy_at_298_K_J_per_mol_K": 135, "ωB97M-V_Gibbs_energy_at_1_bar_kJ_per_mol": {"298 K": 28, "500 K": -2, "700 K": -31}, "D3(BJ)_dispersion's_part_of_PBE0's_value_kJ_per_mol": 10.6}, "the_broken_bond_in_PBE0-D3(BJ)": {"ligand": "NCMe", "distances_Å": {"Hf–N": 2.36}, "bond_order": 0.33, "relaxed_force_constant_N_per_m": 79, "ligand's_intrinsic_charge_e": 0.19, "ligand's_Bader_charge_e": 0.05, "electronic_energy_to_part_the_unrelaxed_fragments_kJ_per_mol": 103, "their_relaxation_afterwards_kJ_per_mol": {"the rest": -30, "the ligand": 0}}, "ceilings_on_the_rate": {"method": "A rough ceiling, as no path was searched: the equilibrium constant, times the rate at which the two products would rejoin if every collision of hard spheres 5 Å across did so, and at most kT/h. A barrier to rejoining, a change of spin or the need to line up makes the real rate lower, perhaps by powers of ten. It's the forward rate alone, in the high-pressure limit, so a small molecule at a reactor's pressure can be far slower, and a surface far faster. The rates aren't checked against measurements, and an error of 10 kJ/mol changes one 8-fold at 300 °C. The methods share their entropies, whose error can be tenfold too, and isn't in the spread.", "200 °C": {"log10_of_the_rate_per_s": {"ωB97M-V": 9.6, "PBE0-D3(BJ)": 9.7, "r²SCAN-D4": 9.7, "ωB97M(2)": 9.4, "CCSD(T)": 9.7}, "spread_across_methods_in_powers_of_ten": 0.3, "in_ωB97M-V": {"set_by": "the products' parting", "ΔH_kJ_per_mol": 65, "log10_of_the_prefactor_of_exp(−ΔH/RT)_per_s": 16.8}}, "300 °C": {"log10_of_the_rate_per_s": {"ωB97M-V": 10.9, "PBE0-D3(BJ)": 11.0, "r²SCAN-D4": 11.0, "ωB97M(2)": 10.8, "CCSD(T)": 11.0}, "spread_across_methods_in_powers_of_ten": 0.3, "in_ωB97M-V": {"set_by": "the products' parting", "ΔH_kJ_per_mol": 64, "log10_of_the_prefactor_of_exp(−ΔH/RT)_per_s": 16.7}}, "400 °C": {"log10_of_the_rate_per_s": {"ωB97M-V": 11.8, "PBE0-D3(BJ)": 11.9, "r²SCAN-D4": 11.9, "ωB97M(2)": 11.7, "CCSD(T)": 11.9}, "spread_across_methods_in_powers_of_ten": 0.2, "in_ωB97M-V": {"set_by": "the products' parting", "ΔH_kJ_per_mol": 62, "log10_of_the_prefactor_of_exp(−ΔH/RT)_per_s": 16.7}}}, "species": [{"species": "HfCl4(NCMe)", "name": "(acetonitrile)tetrachlorohafnium", "formula": "C2H3Cl4HfN", "spin": "singlet", "starts_relaxed": {"by the learned potential": 48, "by DFT, until clearly higher": 2}, "in_PBE0-D3(BJ)": {"bonds_to_the_centre": [{"ligand": "Cl", "count": 4, "distances_Å": {"Hf–Cl": 2.338}, "bond_order": 0.99, "relaxed_force_constant_N_per_m": 217, "ligand's_intrinsic_charge_e": -0.36}, {"ligand": "NCMe", "count": 1, "distances_Å": {"Hf–N": 2.36}, "bond_order": 0.33, "relaxed_force_constant_N_per_m": 79, "ligand's_intrinsic_charge_e": 0.19}], "angles_degrees": {"Cl–Hf–Cl": [98, 118], "Cl–Hf–N": [82, 180]}, "centre's_charge_e": {"intrinsic": 1.22, "Bader": 2.49}, "dipole_moment_D": 9.07, "highest_filled_level_eV": -8.56, "orbital_gap_eV": 6.74, "zero_point_energy_kJ_per_mol": 135.8, "entropy_at_298_K_J_per_mol_K": 476, "strongest_harmonic_infrared_bands_[cm⁻¹,km/mol]": [[132, 17], [352, 46], [371, 248], [1455, 27], [2434, 120]], "atoms_Å": "Hf 0.000 0.000 0.000; Cl -1.214 -1.808 -0.852; Cl -0.624 1.595 -1.580; Cl 2.309 0.039 -0.368; Cl -0.823 1.074 1.907; C 1.317 -3.386 3.353; C 0.933 -2.399 2.376; N 0.628 -1.616 1.601; H 1.055 -3.035 4.351; H 2.394 -3.553 3.301; H 0.796 -4.323 3.151"}}, {"species": "HfCl4", "name": "hafnium tetrachloride", "formula": "Cl4Hf", "spin": "singlet", "starts_relaxed": {"by the learned potential": 16, "by DFT, until clearly higher": 3}, "in_PBE0-D3(BJ)": {"bonds_to_the_centre": [{"ligand": "Cl", "count": 4, "distances_Å": {"Hf–Cl": 2.302}, "bond_order": 1.08, "relaxed_force_constant_N_per_m": 263, "ligand's_intrinsic_charge_e": -0.31}], "angles_degrees": {"Cl–Hf–Cl": [109, 110]}, "centre's_charge_e": {"intrinsic": 1.23, "Bader": 2.42}, "dipole_moment_D": 0.0, "highest_filled_level_eV": -9.7, "orbital_gap_eV": 7.6, "zero_point_energy_kJ_per_mol": 12.5, "entropy_at_298_K_J_per_mol_K": 368, "strongest_harmonic_infrared_bands_[cm⁻¹,km/mol]": [[103, 8], [397, 250]], "atoms_Å": "Hf 0.000 0.000 0.000; Cl 0.549 -2.233 0.125; Cl 0.094 0.694 -2.193; Cl 1.488 1.227 1.257; Cl -2.131 0.312 0.813"}}, {"species": "MeCN", "name": "acetonitrile", "formula": "C2H3N", "smiles": "CC#N", "spin": "singlet"}], "run_times": ["search over shapes, conformers and spins, with the learned potential OrbMol-v2, 3 runs (5 to 11 atoms): 12 to 72 s each on 4 vCPUs (AMD EPYC).", "PBE0-D3(BJ) relaxations and vibrations, in our DFT code (11 atoms): 370 s on 8 vCPUs (AMD EPYC).", "single points in four functionals, with PBE0's charges and bond orders, in our DFT code (11 atoms): 120 s on 8 vCPUs (AMD EPYC).", "PBE0-D3(BJ) relaxations and vibrations, in our DFT code, 2 runs (5 to 6 atoms): 22 to 268 s each on 4 vCPUs (AMD EPYC).", "single points in four functionals, with PBE0's charges and bond orders, in our DFT code, 2 runs (5 to 6 atoms): 14 to 47 s each on 4 vCPUs (AMD EPYC).", "PBE0 single points without and with spin–orbit coupling, in our DFT code (11 atoms): 18 s on 8 vCPUs (AMD EPYC).", "CCSD(T) in a triple-zeta basis, and MP2 in a quadruple-zeta one, in our DFT code, 2 runs (5 to 11 atoms): 23 to 303 s each on 16 vCPUs (AMD EPYC).", "PBE0 single points without and with spin–orbit coupling, in our DFT code, 2 runs (5 to 6 atoms): 4 to 9 s each on 4 vCPUs (AMD EPYC).", "CCSD(T) in a triple-zeta basis, and MP2 in a quadruple-zeta one, in our DFT code (6 atoms): 6 s on 4 vCPUs (AMD EPYC).", "PBE0-D3(BJ) single points of the two unrelaxed fragments, in our DFT code (5 atoms): 19 s on 4 vCPUs (AMD EPYC)."]}